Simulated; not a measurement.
{"material": "amorphous Si₇₆B₂₄ oxynitride with 76% N", "nominal_atomic_percent": {"B": 10.16, "N": 43.83, "O": 13.84, "Si": 32.17}, "how_its_cells_were_made": "The learned potential PET-MAD-S 1.6 cooled 6 melts of about 98 atoms (starting temperature 3700 to 4200 K) at 100 to 120 K/ps, with its pressure corrected to DFT's, to 45% of their starting temperature, and then to 300 K in a few ps. VASP, in r²SCAN+rVV10 without spin, then relaxed each glass's atoms and volume at 0 K. Springs kept the hot anions from pairing. So fast a quench leaves more disorder than a real glass has, and the composition may really crystallise or unmix.", "cell": "Number 5 of 6. One cell's values scatter about the glass's.", "atoms_in_the_cell": {"B": 10, "N": 42, "O": 14, "Si": 31}, "structure": {"method": "A learned potential's quench, last relaxed in r²SCAN+rVV10 by our DFT code.", "cubic_cell_side_angstrom": 10.294, "positions_angstrom": {"B": [[7.67, 3.18, 1.24], [1.96, 2.42, 8.16], [8.29, 2.2, 7.14], [9.89, 7.34, 0.51], [1.08, 3.35, 2.05], [8.77, 2.08, 4.29], [1.33, 7.3, 4.47], [3.68, 6.31, 8.65], [3.46, 8.38, 4.89], [9.79, 9.04, 8.36]], "N": [[4.73, 1.26, 6.07], [4.56, 2.92, 3.72], [0.16, 6.09, 0.85], [0.39, 6.89, 3.47], [7.96, 3.56, 6.78], [6.08, 8.8, 9.95], [4.65, 9.15, 4.45], [8.31, 9.56, 1.46], [9.16, 7.93, 7.56], [0.01, 0.88, 0.43], [7.79, 6.45, 2.67], [8.49, 0.87, 3.55], [7.7, 1.8, 0.69], [0.97, 9.13, 8.2], [3.63, 3.98, 5.75], [4.63, 8.04, 1.98], [2.64, 6.37, 7.62], [9.01, 5.26, 4.86], [8.74, 9.85, 9.08], [1.63, 1.41, 7.18], [4.68, 2.42, 0.68], [8.91, 2.26, 8.48], [2.19, 1.66, 9.37], [1.77, 2.1, 2.07], [9.32, 5.09, 8.83], [0.77, 4.33, 3.05], [0.73, 3.57, 0.6], [10.15, 10.15, 5.65], [5.92, 1.12, 8.74], [10.04, 2.48, 4.96], [6.0, 6.0, 0.51], [8.81, 8.32, 4.58], [6.69, 3.75, 9.24], [3.16, 8.82, 6.24], [2.74, 7.46, 4.12], [6.63, 3.64, 2.06], [8.61, 7.38, 10.1], [3.56, 9.71, 8.71], [5.83, 0.63, 2.47], [2.3, 1.32, 4.66], [0.55, 10.02, 2.96], [0.91, 7.58, 5.82]], "O": [[7.64, 1.13, 6.55], [4.6, 5.67, 3.44], [2.12, 3.76, 8.04], [7.73, 2.96, 4.3], [3.24, 10.27, 2.44], [3.9, 7.19, 9.68], [7.02, 6.17, 8.22], [2.59, 6.1, 1.87], [0.33, 8.44, 0.81], [1.14, 4.75, 5.83], [5.75, 9.6, 7.13], [6.19, 4.86, 5.17], [4.57, 5.26, 8.52], [8.48, 4.29, 0.93]], "Si": [[6.02, 5.29, 9.23], [8.94, 6.72, 3.83], [3.69, 2.3, 5.09], [2.45, 4.76, 6.79], [8.56, 6.66, 8.55], [4.76, 4.46, 4.5], [1.31, 1.98, 0.43], [1.96, 7.94, 7.13], [6.11, 1.0, 7.06], [5.14, 7.53, 0.43], [9.76, 8.44, 6.01], [7.5, 0.6, 2.16], [7.68, 4.27, 5.27], [3.67, 6.84, 2.82], [1.97, 0.76, 3.07], [4.48, 9.84, 6.01], [0.86, 1.26, 5.68], [8.22, 3.86, 8.41], [10.08, 9.82, 1.43], [1.03, 5.88, 2.29], [9.51, 9.86, 4.08], [2.12, 0.18, 8.44], [5.16, 9.84, 8.9], [5.92, 2.34, 9.92], [8.93, 1.14, 9.75], [9.92, 4.72, 0.11], [7.82, 8.89, 10.21], [4.7, 9.63, 2.79], [0.13, 4.21, 4.68], [5.27, 2.43, 2.23], [7.03, 5.35, 1.77]]}}, "density": {"method": "The volume that VASP's r²SCAN+rVV10 gave after the learned potential's quench.", "known_error": "It was 4% from the measured density (root mean square) in 45 oxide glasses and dense films.", "g_per_cm3": 2.73}, "thermal_conductivity": {"method": "Calculated by the harmonic theory of Allen and Feldman, in r²SCAN+rVV10 without spin, by our plane-wave PAW DFT code. That relaxed the cell's atoms again at its volume, to 0.003 eV/Å, and found its force constants by perturbation theory, at 500 eV and Γ. They were interpolated to 4×4×4 wavevectors, with the long-ranged forces of the Born charges. A mode's diffusivity sums its couplings to the others by the heat flux, and we gave that sum's delta function a Gaussian's standard deviation of 2 meV, which is four spacings of the lower half of the modes. The modes have Bose–Einstein statistics, and the structure is frozen at every temperature. Anharmonicity, the long free paths of sound waves, any electrons' heat and a film's interfaces are left out.", "known_error": "It usually reads low, and it failed its check on films. For about 55 bulk oxide glasses at room temperature, it gave a median 0.8 of the measured value, and 0.65 to 1.1 for eight in ten. About a quarter of those were measured as diffusivities, which we multiplied by our own heat capacities. For 19 oxide and nitride films the median was 0.8 too, but that range was 0.5 to 1.6, and it predicted the changes between one laboratory's films no better than assuming none. In–Zn and In–Ga–Zn oxides read 0.45 to 0.75, and no oxide of Hf or Zr could be checked. Other temperatures are nearly unchecked, and the cold values can be much lower still, as Si₃N₄'s was at 100 K.", "cautions": ["Some of these results are doubtful; see the notes after them."], "at_300_k_w_per_m_k": 1.2, "along_x_y_and_z_at_300_k_w_per_m_k": [1.05, 1.36, 1.2], "by_temperature_w_per_m_k": {"100 K": 0.455, "150 K": 0.722, "200 K": 0.929, "250 K": 1.09, "300 K": 1.2, "400 K": 1.37, "500 K": 1.47, "600 K": 1.53}, "notes_on_the_results": {"cautions": ["In this cell, halving or doubling the Gaussian changes the value at 100 K by 14%."]}}, "dielectric_response": {"method": "Perturbation theory in r²SCAN+rVV10 by our DFT code, on a shifted 2×2×2 mesh, with the ions' part from the harmonic modes at Γ. One soft mode can dominate that part in a cell.", "known_error": "These weren't themselves checked against measurements. In 356 oxide cells both constants were a median 2% above those of a method in VASP, whose static constant erred by about 25% against measured oxides. That one was 1.6 to 1.8 times too high for five of nine films with much La or Zr, and only 0.4 to 0.6 of the four highest measured constants, those of Nb₂O₅, SrTa₂O₆, LaLuO₃ and a bismuth borate.", "electronic_dielectric_constant": 3.49, "static_dielectric_constant": 6.66, "mean_born_charges_e": {"B": 2.0, "N": -2.26, "O": -1.88, "Si": 3.26}}, "run_times": ["r²SCAN+rVV10 relaxation, perturbation theory with a field and Allen–Feldman sums in our DFT code (97 atoms): 335 s on 16 vCPUs (AMD EPYC)."]}